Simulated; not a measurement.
{"formula": "Mg3HfZr2N6", "space_group": "C2/m", "property": "band gap under pressure", "method": {"name": "r²SCAN, from cells of slightly less and more volume with the shape and atoms relaxed, at 0 K", "program": "dft", "known_error": "In our tests of r²SCAN on nine mostly stiff crystals without moments, the gap's dE/d ln V was on average 1.0 eV from the measured one and its dE/dP 7 meV per GPa, though a soft crystal's error per GPa can be many times that."}, "notes": ["The slopes leave out spin–orbit coupling, which can change them.", "The remaining notes are on the crystal's structure and ground state.", "The gap in r²SCAN is typically 20 to 30% too narrow, by our tests."], "values": {"gap_slope_with_pressure_meV_per_GPa": -8.3, "gap_slope_with_log_volume_eV": 1.58, "least_direct_gap_slope_with_log_volume_eV": 1.97, "hydrostatic_bulk_modulus_GPa": 191}, "structure": {"cell": {"a": 13.804, "b": 3.203, "c": 6.319, "beta": 102.13}, "sites": [["Mg", "2a", 0, 0, 0], ["Mg", "4i", 0.3338, 0, 0.6666], ["Hf", "2c", 0, 0, 0.5], ["Zr", "4i", 0.3335, 0, 0.1674], ["N", "4i", 0.1631, 0, 0.5884], ["N", "4i", 0.1691, 0, 0.0769], ["N", "4i", 0.4979, 0, 0.2587]], "relaxed_in": "r²SCAN", "starting_structure": "a calculated one from the Alexandria database"}, "ground_state": {"method": "r²SCAN", "program": "dft", "energy_above_hull_meV_per_atom": 13, "band_gap_eV": 1.48, "band_gap_with_spin_orbit_eV": 1.45, "magnetic_order": "none"}, "notes_on_the_results": {"notes": ["With 2% less and more volume (steps of 0.02 in ln V), and the shape and atoms relaxed, the pressure changes by +3.97 and −3.65 GPa, which is a bulk modulus of 191 GPa. Each 1% of volume changes a by 0.36%, b by 0.29% and c by 0.37%, and the angles too.", "The r²SCAN gap changes by −33 meV when squeezed and by +31 meV when stretched, so dE/d ln V is 1.58 eV and dE/dP is −8.3 meV per GPa.", "The least direct gap changes by −40 meV when squeezed and by +39 meV when stretched, so its dE/d ln V is 1.97 eV and its dE/dP is −10.3 meV per GPa."]}, "run_times": {"this_property": ["r²SCAN relaxation in a fixed cell, 7 runs (12 atoms, 288 k-points): from 12 s (3 steps) to 17 s (4 steps) on 16 vCPUs (AMD EPYC), summing to 98 s.", "r²SCAN single point with band energies, 3 runs (12 atoms, 80 k-points, bands at 79 k-points): 14 to 15 s each on 4 vCPUs (AMD EPYC), summing to 43 s.", "Together these used 29 vCPU-minutes."]}}